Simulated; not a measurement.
{"formula": "Ba4SrTe5", "space_group": "R-3m", "property": "relaxed structure and formation energy", "method": {"name": "r²SCAN+rVV10", "program": "dft", "known_error": "On compounds with a large volume per atom in our tests, it missed measured formation enthalpies by 0.06 eV per atom and volumes by 1.7% on average. Its competing phases and elements may have used any of our builds. Put on one zero, their energies agreed within 0.13 meV per atom in nine of ten, but about one magnetic run in fifty ended in another state."}, "notes": ["A learned potential took the relaxation's first steps, and DFT finished it. No distortion of lower symmetry was looked for, except any that an order of spins or orbitals brings, so the crystal may be unstable against one.", "The values with spin–orbit coupling rest on a further run, with no atom moved. All the others leave it out.", "The hull is built from a list of measured and predicted phases of these elements, in the same method. Most of those were relaxed by a learned potential and then loosely by DFT, which in a few left the potential's cell as it was.", "A label such as Ba1 counts that element's sites, in the structure's order.", "The formation energy is relative to bcc Ba, fcc Sr (ferromagnetic in r²SCAN+rVV10, unlike the real metal; the moments lower that metal by about 8 meV per Sr atom) and trigonal Te.", "The gap in r²SCAN+rVV10 is typically 20 to 30% too narrow, by our tests.", "With spin–orbit coupling a gap in r²SCAN+rVV10 is usually too narrow, so it needn't be nearer the real one than the gap without."], "caution": "Some of these results are doubtful; see the notes after them.", "structure": {"cell": {"a": 4.91, "c": 60.21}, "sites": [["Ba", "6c", 0, 0, 0.2007], ["Ba", "6c", 0, 0, 0.398], ["Sr", "3a", 0, 0, 0], ["Te", "3b", 0, 0, 0.5], ["Te", "6c", 0, 0, 0.0987], ["Te", "6c", 0, 0, 0.3026]], "relaxed_in": "r²SCAN+rVV10", "before_relaxation": {"source": "a guess, made by putting other elements into another crystal's structure, and relaxing or resizing it with learned potentials", "space_group": "R-3m", "cell": {"a": 4.933, "c": 60.384}, "sites": [["Ba", "6c", 0, 0, 0.2006], ["Ba", "6c", 0, 0, 0.3982], ["Sr", "3a", 0, 0, 0], ["Te", "3b", 0, 0, 0.5], ["Te", "6c", 0, 0, 0.0988], ["Te", "6c", 0, 0, 0.3027]]}}, "values": {"formation_energy_eV_per_atom": -2.094, "energy_above_hull_meV_per_atom": 5, "cohesive_energy_eV_per_atom": 4.43, "band_gap_eV": 1.9, "gap_is_direct": false, "least_direct_gap_eV": 2.34, "density_g_per_cm3": 5.05, "volume_Å3_per_atom": 41.91, "magnetic_order": "none", "formation_energy_with_spin_orbit_eV_per_atom": -2.088, "band_gap_with_spin_orbit_eV": 1.65, "least_direct_gap_with_spin_orbit_eV": 2.08, "dimensions_of_bonding": 3, "is_polar": false, "nearest_neighbours_Å": {"Sr–Te": 3.38, "Ba–Te": 3.5}, "neighbours": {"Ba1": "6 Te at 3.50 Å [BaTe₆ octahedron]", "Ba2": "6 Te at 3.50 Å [BaTe₆ octahedron]", "Sr": "6 Te at 3.38 Å [SrTe₆ octahedron, angles 87 to 93°]", "Te1": "6 Ba at 3.50 Å", "Te2": "6 Ba at 3.50 Å", "Te3": "3 Sr at 3.38 Å and 3 Ba at 3.50 Å"}, "lowest_mixture_of_other_formulas": [{"formula": "BaTe", "space_group": "Fm-3m", "share_of_atoms": 0.8, "formation_energy_eV_per_atom": -2.114, "structure_is_from": "the Materials Project"}, {"formula": "SrTe", "space_group": "Fm-3m", "share_of_atoms": 0.2, "formation_energy_eV_per_atom": -2.04, "structure_is_from": "the Materials Project"}], "energy_above_that_mixture_meV_per_atom": 5}, "notes_on_the_results": {"notes": ["Through its 6 Te, Ba1 shares edges with 12 Ba, and corners with 6 Ba (Ba–Te–Ba 180°). Through its 6 Te, Ba2 shares edges with 9 Ba and 3 Sr, and corners with 3 Ba (Ba–Te–Ba 180°) and 3 Sr. Through its 6 Te, Sr shares edges with 6 Ba and 6 Sr, and corners with 6 Ba.", "Learned potentials relaxed some other structures of this formula and put them higher, and DFT didn't calculate them, so one may still be lower. The nearest is in space group I4/mmm, and is estimated to lie about 5 meV per atom higher.", "The relaxed crystal is itself among the listed phases, one built by analogy with a form of Ba₄CaTe₅.", "No moments survive from a start with parallel spins.", "The band gap is indirect, from Γ to the zone-boundary point k = (0, 0.5, 1). The least direct gap lies at the zone-boundary point k = (0, 0.5, 1). Here k is in the reciprocal axes of the conventional cell."]}, "run_times": {"relaxation_and_ground_state": ["The learned potential PET-MAD, first guess at the structure, which DFT may not use (10 atoms): 14 s on 4 vCPUs (AMD EPYC).", "r²SCAN+rVV10 single point, 2 runs (10 atoms): 10 s (16 k-points) and 12 s (25 k-points, spin-polarised) on 4 vCPUs (AMD EPYC).", "r²SCAN+rVV10 relaxation (10 atoms, 25 k-points, 5 steps): 13 s on 4 vCPUs (AMD EPYC).", "r²SCAN+rVV10 relaxation (10 atoms, 121 k-points, 2 steps): 11 s on 16 vCPUs (AMD EPYC).", "r²SCAN+rVV10 single point with band energies, 2 runs (10 atoms, 25 k-points): 10 s (bands at 40 k-points) and 10 s (bands at 37 k-points) on 16 vCPUs (AMD EPYC).", "r²SCAN+rVV10 single point with band energies (10 atoms, 25 k-points, bands at 21 k-points): 11 s on 4 vCPUs (AMD EPYC).", "r²SCAN+rVV10+SOC single point with band energies, 2 runs (10 atoms, 16 k-points): 11 s (with a search for the band edges over many further k-points) and 13 s (bands at 9 k-points) on 16 vCPUs (AMD EPYC).", "Together these used 19 vCPU-minutes."]}}